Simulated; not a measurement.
{"title": "CF₃I breaking its C–I bond, on bare tetragonal SrTiO₃(001), TiO₂-ended", "sort": "an etchant's dissociation", "process": "chemical etching, by neutral molecules or atoms in a vacuum, with no ions, light or solvent", "equation": "the surface + CF₃I(g) → CF₃ (on 1 O and 1 Ti) + I (on 1 Ti)", "notation": "A star marks an atom that is bound to the rest of the solid, a dot a dangling bond, and (g) one molecule or atom in the gas.", "surface": "bare tetragonal SrTiO₃(001), TiO₂-ended.", "molecules": ["CF₃I, trifluoroiodomethane"], "series": [{"series": "A molecule breaks one of its bonds on a bare surface (the surface: bare tetragonal SrTiO₃(001), TiO₂-ended)", "what_changes": "the etchant", "here": "CF₃I"}, {"series": "A molecule breaks one of its bonds on a bare surface (the etchant: CF₃I)", "what_changes": "the surface and its site", "here": "bare tetragonal SrTiO₃(001), TiO₂-ended"}], "method": {"slab": "The slab was cut from the bulk crystal, with 5 planes, of which the lowest 2 are held. Its back is bare and relaxed. For this record DFT relaxed all but the 40 held atoms of the slab's 104 (Sr₁₆Ti₂₄O₆₄), in a periodic cell of 11.00 by 11.00 Å at 90° (1.21 nm²) that is 25 Å high.", "dft": "Plane-wave PAW DFT, with a cutoff of 570 eV (around which the plane waves fade out), a 2×2 mesh of k-points shifted from Γ by 0.5 and 0.5 of a step, Gaussian smearing of 0.01 eV and a dipole correction. Each gas is one molecule in a box, at the same cutoff. Structures were converged on r²SCAN+rVV10's own forces, to 0.03 eV/Å unless a doubt says otherwise, by our optimiser, in which a learned potential only chooses the next point. Each energy is then a single point with a search for lower electronic states, magnetic ones included. The values in HSE06-D3(BJ), rev-vdW-DF2, RPBE and ωB97M-V are such single points on r²SCAN+rVV10's structures, and not those methods' own minima or saddles. RPBE has no dispersion term, so can put a state that dispersion binds, as it does a large adsorbed molecule, far too high.", "search": "Paths were searched with the potential PET-MAD (PET-MAD-S 1.6, learned from r²SCAN without spin), with D3(BJ) added. From 2 choices of reacting atoms it relaxed 96 poses with the bonds half made, tried to climb from 3 of them to saddles, and drove the bonds from 10 other starts, and found 13 paths, repeats included. 4 of the lowest paths were then tried in DFT. The record gives one that runs downhill from the gas if there is one, and otherwise the lowest, preferring those without side reactions. Each saddle has a negative curvature in DFT, and was followed down on both sides. A lower path, or another reaction altogether, may exist. Any barrier between the gas and the path's start wasn't searched for in DFT. Beside those counts, a second search from 22 new starts, with another learned potential, offered DFT two further paths. The lowest product was sought from poses of the whole gas, and then by 425 relaxations in another learned potential, with the fragments set down at random sites or as in like cases' products. DFT relaxed 4 of the forms that those searches gave. The times that are listed leave out those searches' runs on the potentials.", "zero_point_terms": "They are harmonic, from the vibrations of 14 atoms at and around the reacting bonds, with all the others held.", "warnings": "The optimiser's points go through the program's interface for dynamics, which can warn of a trajectory's energy whenever the search jumps to an unrelated structure. A real change of electronic state at a given structure shows against its single point, and is then listed as a doubt."}, "known_errors": ["This sort of step hasn't been checked against measurements. Where 17 saddles from the same search were set against experiments, mostly for small molecules on silicon and metals, r²SCAN+rVV10's energy from the gas was off by 0.38 eV on average (70% of their mean size), and too low in 16.", "In a random 44 steps with a whole barrier, a harder search from another seed moved that by a mean 0.04 eV (3%), and lowered no highest saddle by over 0.05 eV, but in two it found only a barrier 0.3 or 0.5 eV (5 or 48%) higher. Of eight with a partial or stray path, it lowered one by 1.05 eV (75% of those barriers' mean). Of 11 with no barrier, it gave a saddle in one. ", "Energies are electronic ones, extrapolated to no smearing, with no zero-point, thermal or entropy terms and no spin–orbit coupling. They hold for this slab and coverage, and the slab's size wasn't varied for this case.", "The usual search tries only some starts, at nearby pairs of sites, so for a dissociation it can miss a much easier route, such as an attack from another side or by a farther atom."], "doubts": ["This slab is the plain cut of the crystal's low-temperature form, and leaves out any reconstruction of the real face."], "reacting_bonds": {"mechanism_searched": "One C–I bond parts. The halves were drawn towards open atoms of the surface, but are free to end anywhere, or to part further.", "site_and_mechanism": "with I drawn to Ti and C to O", "bonds_to_break": ["I109–C105"], "pairs_that_the_search_drew_together": ["Ti81–I109", "O93–C105"]}, "outcome": "One saddle was found on the path.", "values": [{"quantity": "barrier", "definition": "The energy of the saddle less that of the path's start.", "eV": {"r²SCAN+rVV10": 1.98, "HSE06-D3(BJ)": 2.25, "rev-vdW-DF2": 1.88, "RPBE": 2.14, "ωB97M-V": 2.42}, "agreement": "The slab's 4 methods with dispersion span 0.54 eV, or 27% of r²SCAN+rVV10's value.", "zero_point_term_to_add_eV": {"r²SCAN+rVV10": -0.04}}, {"quantity": "saddle's energy from the gas", "definition": "The energy of the saddle less that of the reactants apart. It's negative where the saddle lies below the gas's level.", "eV": {"r²SCAN+rVV10": 1.39, "HSE06-D3(BJ)": 1.59, "rev-vdW-DF2": 1.45, "RPBE": 2.38, "ωB97M-V": 1.84}, "agreement": "The slab's 4 methods with dispersion agree on the sign, and span 0.45 eV, or 32% of r²SCAN+rVV10's value. RPBE, without dispersion, has the same sign as r²SCAN+rVV10.", "zero_point_term_to_add_eV": {"r²SCAN+rVV10": -0.02}}, {"quantity": "reverse barrier", "definition": "The energy of the saddle less that of the path's end.", "eV": {"r²SCAN+rVV10": 4.02, "HSE06-D3(BJ)": 4.41, "rev-vdW-DF2": 3.67, "RPBE": 3.83, "ωB97M-V": 4.51}, "agreement": "The slab's 4 methods with dispersion span 0.84 eV, or 21% of r²SCAN+rVV10's value.", "zero_point_term_to_add_eV": {"r²SCAN+rVV10": -0.09}}, {"quantity": "largest rise", "definition": "Each method's own largest rise from one state to a later one, between the reactants and the products, among the states that it calculated. In r²SCAN+rVV10 it's from the path's start to the saddle.", "eV": {"r²SCAN+rVV10": 1.98, "HSE06-D3(BJ)": 2.25, "rev-vdW-DF2": 1.88, "RPBE": 2.38, "ωB97M-V": 2.42}, "agreement": "The slab's 4 methods with dispersion span 0.54 eV, or 27% of r²SCAN+rVV10's value.", "zero_point_term_to_add_eV": {"r²SCAN+rVV10": -0.04}}, {"quantity": "adsorption energy", "definition": "The energy of the path's start less that of the reactants apart. It's negative where the gas binds, before it reacts. Only places near the reacting sites were searched.", "eV": {"r²SCAN+rVV10": -0.59, "HSE06-D3(BJ)": -0.65, "rev-vdW-DF2": -0.43, "RPBE": 0.24, "ωB97M-V": -0.58}, "agreement": "The slab's 4 methods with dispersion agree on the sign, and span 0.22 eV, or 37% of r²SCAN+rVV10's value. RPBE, without dispersion, has the opposite sign to r²SCAN+rVV10.", "zero_point_term_to_add_eV": {"r²SCAN+rVV10": 0.02}}, {"quantity": "reaction energy", "definition": "The energy of the path's end less that of the reactants apart. It's negative where the step releases energy. The product is the minimum in which this path ends, and may not be the lowest.", "eV": {"r²SCAN+rVV10": -2.63, "HSE06-D3(BJ)": -2.81, "rev-vdW-DF2": -2.23, "RPBE": -1.45, "ωB97M-V": -2.67}, "agreement": "The slab's 4 methods with dispersion agree on the sign, and span 0.58 eV, or 22% of r²SCAN+rVV10's value. RPBE, without dispersion, has the same sign as r²SCAN+rVV10.", "zero_point_term_to_add_eV": {"r²SCAN+rVV10": 0.07}}], "rate_constants": {"about": "log₁₀ of rates in s⁻¹ over one saddle at one site, by harmonic transition-state theory. Each takes its method's energies, and r²SCAN+rVV10's quantum vibrations of the atoms that the zero-point terms cover, with those under 50 cm⁻¹ raised to that. The spread is that of the methods with dispersion. It isn't the whole error, since tunnelling, other paths, anharmonic motion and the other atoms' entropy are left out. None is given where a barrier is too low for the theory, or from a molecule that the method binds by under 3kT. They haven't been checked against measurements, and aren't rates of growth or etching.", "tables": [{"of": "From the gas over the saddle. It's for a free site and an ideal gas at 1 Torr, and holds while adsorbed molecules mostly desorb again. None is given where they would mostly fill the site.", "rates": [{"celsius": 25, "log10_per_second": {"r²SCAN+rVV10": -23.3, "HSE06-D3(BJ)": -26.8, "rev-vdW-DF2": -24.3, "RPBE": -40.0, "ωB97M-V": -30.9}, "spread_in_decades": 7.6}, {"celsius": 250, "log10_per_second": {"r²SCAN+rVV10": -12.9, "HSE06-D3(BJ)": -14.9, "rev-vdW-DF2": -13.5, "RPBE": -22.4, "ωB97M-V": -17.3}, "spread_in_decades": 4.4}, {"celsius": 600, "log10_per_second": {"r²SCAN+rVV10": -7.2, "HSE06-D3(BJ)": -8.4, "rev-vdW-DF2": -7.5, "RPBE": -12.9, "ωB97M-V": -9.8}, "spread_in_decades": 2.6}]}, {"of": "From the path's start over the saddle. The molecule can desorb instead, so this doesn't rank gases by how readily they react.", "rates": [{"celsius": 25, "log10_per_second": {"r²SCAN+rVV10": -20.7, "HSE06-D3(BJ)": -25.3, "rev-vdW-DF2": -19.1, "RPBE": null, "ωB97M-V": -28.2}, "spread_in_decades": 9.1}, {"celsius": 250, "log10_per_second": {"r²SCAN+rVV10": -6.5, "HSE06-D3(BJ)": -9.1, "rev-vdW-DF2": -5.6, "RPBE": null, "ωB97M-V": -10.8}, "spread_in_decades": 5.2}, {"celsius": 600, "log10_per_second": {"r²SCAN+rVV10": 1.1, "HSE06-D3(BJ)": -0.5, "rev-vdW-DF2": 1.6, "RPBE": null, "ωB97M-V": -1.5}, "spread_in_decades": 3.1}]}, {"of": "Backwards from the path's end over the saddle.", "rates": [{"celsius": 25, "log10_per_second": {"r²SCAN+rVV10": -54.0, "HSE06-D3(BJ)": -60.6, "rev-vdW-DF2": -48.2, "RPBE": -50.7, "ωB97M-V": -62.3}, "spread_in_decades": 14.1}, {"celsius": 250, "log10_per_second": {"r²SCAN+rVV10": -25.3, "HSE06-D3(BJ)": -29.0, "rev-vdW-DF2": -21.9, "RPBE": -23.4, "ωB97M-V": -30.0}, "spread_in_decades": 8.1}, {"celsius": 600, "log10_per_second": {"r²SCAN+rVV10": -9.9, "HSE06-D3(BJ)": -12.1, "rev-vdW-DF2": -7.9, "RPBE": -8.8, "ωB97M-V": -12.7}, "spread_in_decades": 4.8}]}]}, "notes": ["A separate search over sites and conformers found no product of this equation alone that lies more than 0.05 eV below this path's."], "states": {"about": "All of these are r²SCAN+rVV10's, unless a key names another method. An atom's number is its place in the cell, and a bonded neighbour is any atom within about 1.3 times the sum of the covalent radii, which at a saddle can be a mere contact. Energies count from the surface before the step, with any arriving gas far away. An imaginary wavenumber is from DFT's curvature along a direction that the optimiser's model gave, so its size is a lower limit. Stiff vibrations are the harmonic ones above 1300 cm⁻¹, of the atoms around the reacting bonds alone. A slab's gap and edges are those of the whole thin slab at its k-points, surface states and underside included, so they aren't the material's own. Those points omit Γ, so they can overstate even the slab's gap, and serve only to compare states. Where a molecule has no bound empty level, its LUMO is a state of its box. The dipole is the whole cell's, and is positive where its positive end is on top.", "in_order": [{"state": "the surface before the step", "is": "a minimum", "bonded_neighbours_Å": {"Ti81": "O89 1.85, O77 1.85, O101 1.86, O97 2.04, O93 2.05", "O93": "Ti88 1.85, Ti81 2.05, Sr71 2.63, Sr66 2.70"}, "bader_charges_e": {"Ti81": 2.29, "O93": -1.25}, "gap_eV": {"r²SCAN+rVV10": 1.88, "HSE06-D3(BJ)": 3.03}, "band_edges_from_the_vacuum_eV": {"r²SCAN+rVV10": {"highest_filled": -5.64, "lowest_empty": -3.76}, "HSE06-D3(BJ)": {"highest_filled": -6.31, "lowest_empty": -3.28}}, "dipole_e_Å": 0.0}, {"state": "the arriving gas", "is": "a molecule of CIF₃", "lengths_Å": {"I109–C105": 2.16}, "bonded_neighbours_Å": {"C105": "F108 1.33, F107 1.33, F106 1.33, I109 2.16", "I109": "C105 2.16"}, "bader_charges_e": {"C105": 1.86, "I109": 0.13}, "homo_lumo_gap_eV": {"r²SCAN+rVV10": 4.68, "HSE06-D3(BJ)": 5.56}}, {"state": "the path's start", "is": "a minimum", "energy_eV": -0.59, "lengths_Å": {"I109–C105": 2.17, "Ti81–I109": 3.14, "O93–C105": 3.27}, "bonded_neighbours_Å": {"Ti81": "O89 1.84, O101 1.86, O77 1.87, O97 2.04, O93 2.06, I109 3.14", "O93": "Ti88 1.85, Ti81 2.06, Sr71 2.59, Sr66 2.66", "C105": "F106 1.31, F108 1.33, F107 1.35, I109 2.17", "I109": "C105 2.17, Ti81 3.14"}, "bader_charges_e": {"Ti81": 2.27, "O93": -1.25, "C105": 1.86, "I109": 0.16, "sum over the atoms from the gas": 0.02}, "gap_eV": {"r²SCAN+rVV10": 1.89, "HSE06-D3(BJ)": 3.04}, "dipole_e_Å": 0.2}, {"state": "the saddle", "is": "a saddle", "energy_eV": 1.39, "lengths_Å": {"I109–C105": 2.63, "Ti81–I109": 2.81, "O93–C105": 2.03}, "imaginary_wavenumber_per_cm": 322, "bonded_neighbours_Å": {"Ti81": "O89 1.81, O101 1.85, O77 1.95, O97 2.09, O93 2.18, I109 2.81", "O93": "Ti88 1.98, Ti81 2.18, Sr71 2.97", "C105": "F106 1.30, F108 1.35, F107 1.42, I109 2.63", "I109": "C105 2.63, Ti81 2.81"}, "bader_charges_e": {"Ti81": 2.25, "O93": -1.09, "C105": 1.95, "I109": -0.23, "sum over the atoms from the gas": -0.24}, "gap_eV": {"r²SCAN+rVV10": 1.29, "HSE06-D3(BJ)": 2.3}, "dipole_e_Å": -0.27, "other_bonds_since_the_reactants": "Ti88–F107 formed"}, {"state": "the path's end", "is": "a minimum", "energy_eV": -2.63, "lengths_Å": {"I109–C105": 5.93, "Ti81–I109": 4.59, "O93–C105": 1.29}, "stiff_vibrations_per_cm": [1358], "bonded_neighbours_Å": {"Ti81": "O89 1.78, O101 1.84, O77 1.84, O97 2.03, O93 2.19", "O93": "C105 1.29, Ti81 2.19, Ti88 2.31, Sr71 3.09", "C105": "O93 1.29, F106 1.34, F108 1.34, F107 1.44", "I109": "Ti85 2.66"}, "bader_charges_e": {"Ti81": 2.26, "O93": -1.34, "C105": 2.5, "I109": -0.55, "sum over the atoms from the gas": -0.03}, "gap_eV": {"r²SCAN+rVV10": 1.68, "HSE06-D3(BJ)": 2.48}, "dipole_e_Å": -0.65, "other_bonds_since_the_reactants": "Ti85–I109 and Ti88–F107 formed, and Sr66–O93 and Ti88–O93 parted"}]}, "structures": {"about": "Positions in Å of the reacting groups and the atoms that hold them, with the vacuum along +z. The minima and saddles are r²SCAN+rVV10's. The slab is periodic in its plane, so two bonded atoms may be printed a cell apart.", "the path's start": "Sr66 2.72 5.47 11.95; Sr71 5.47 2.73 11.95; O77 2.75 2.72 11.85; Ti81 2.66 2.74 13.72; Ti85 -0.08 -0.01 13.70; Ti88 5.42 5.50 13.70; O89 1.42 1.38 13.82; O93 4.19 4.12 13.71; O97 4.18 1.36 13.79; O101 1.42 4.13 13.75; C105 5.05 3.84 16.85; F106 5.80 2.93 16.27; F107 5.24 5.03 16.25; F108 5.43 3.98 18.12; I109 2.96 3.26 16.80", "the saddle": "Sr66 2.70 5.51 11.89; Sr71 5.50 2.72 11.97; O77 2.93 2.87 11.87; Ti81 2.63 2.75 13.80; Ti85 -0.10 -0.03 13.69; Ti88 5.45 5.59 13.74; O89 1.41 1.41 13.68; O93 4.27 4.10 14.29; O97 4.18 1.34 13.72; O101 1.45 4.16 13.64; C105 4.95 3.99 16.20; F106 5.76 2.99 15.99; F107 5.61 5.20 15.85; F108 4.90 4.21 17.53; I109 2.64 2.80 16.60", "the path's end": "Sr66 2.71 5.52 11.91; Sr71 5.52 2.72 11.90; O77 2.92 2.89 11.89; Ti81 2.59 2.66 13.68; Ti85 -0.12 0.03 13.95; Ti88 5.59 5.69 13.75; O89 1.37 1.37 13.58; O93 4.19 3.97 14.40; O97 4.13 1.34 13.75; O101 1.45 4.11 13.75; C105 4.51 3.98 15.65; F106 5.27 2.97 16.08; F107 5.33 5.15 15.88; F108 3.49 4.10 16.50; I109 0.17 0.07 16.59"}, "run_times": ["search for the step's paths with the learned potential PET-MAD and D3(BJ) (109 atoms): 2,060 s on 16 vCPUs (AMD EPYC).", "starts for a second search with the learned potential PET-MAD and D3(BJ) (109 atoms): 519 s on 8 vCPUs (AMD EPYC).", "searches for saddles and their ends with a learned potential, and not DFT (109 atoms): 51 s on one shared H100.", "single points on a second search's paths with the learned potential PET-MAD and D3(BJ) (109 atoms): 101 s on 4 vCPUs (AMD EPYC).", "r²SCAN+rVV10 relaxation, with the learned potential PET-MAD choosing the steps, 6 runs (104 to 109 atoms): 84 to 263 s each on 16 vCPUs (AMD EPYC, AMD EPYC 9755, Intel Xeon 6975P-C).", "r²SCAN+rVV10 single point, with a search for lower electronic states, 9 runs (104 to 109 atoms): 248 to 845 s each on 16 vCPUs (AMD EPYC, AMD EPYC 9755, Intel Xeon, Intel Xeon 6975P-C).", "r²SCAN+rVV10 relaxation of a molecule in the DFT code, with the learned potential PET-MAD choosing the steps (5 atoms): 33 s on 8 vCPUs (Intel Xeon).", "r²SCAN+rVV10 single point of a molecule in the DFT code, with a search for lower electronic states (5 atoms): 36 s on 8 vCPUs (Intel Xeon).", "r²SCAN+rVV10 search for saddles and their ends in the DFT code, with the learned potential PET-MAD choosing the steps (109 atoms): 2,456 s on 16 vCPUs (AMD EPYC).", "rev-vdW-DF2 single point of a molecule in the DFT code, with a search for lower electronic states (5 atoms): 27 s on 8 vCPUs (AMD EPYC).", "RPBE single point of a molecule in the DFT code, with a search for lower electronic states (5 atoms): 19 s on 8 vCPUs (AMD EPYC).", "HSE06-D3(BJ) single point of a molecule in the DFT code, with a search for lower electronic states (5 atoms): 36 s on 8 vCPUs (AMD EPYC).", "ωB97M-V single point of a molecule in the DFT code, with a search for lower electronic states (5 atoms): 77 s on 8 vCPUs (AMD EPYC).", "rev-vdW-DF2 single point, with a search for lower electronic states (104 atoms): 142 s on 16 vCPUs (AMD EPYC).", "RPBE single point, with a search for lower electronic states (104 atoms): 111 s on 16 vCPUs (AMD EPYC).", "HSE06-D3(BJ) single point, with a search for lower electronic states (104 atoms): 1,030 s on 16 vCPUs (Intel Xeon).", "ωB97M-V single point, with a search for lower electronic states (104 atoms): 4,583 s on 16 vCPUs (Intel Xeon).", "rev-vdW-DF2 single points on 3 structures in the DFT code, with a search for lower electronic states (109 atoms): 774 s on 16 vCPUs (Intel Xeon).", "RPBE single points on 3 structures in the DFT code, with a search for lower electronic states (109 atoms): 518 s on 16 vCPUs (AMD EPYC).", "HSE06-D3(BJ) single points on 3 structures in the DFT code, with a search for lower electronic states (109 atoms): 97 s on one H100.", "ωB97M-V single points on 3 structures in the DFT code, with a search for lower electronic states (109 atoms): 264 s on one H100.", "r²SCAN+rVV10 force constants by finite differences in the DFT code, 4 runs (104 to 109 atoms): 839 to 2,185 s each on 16 vCPUs (AMD EPYC, Intel Xeon).", "r²SCAN+rVV10 force constants by finite differences in the DFT code (5 atoms): 164 s on 8 vCPUs (AMD EPYC)."]}